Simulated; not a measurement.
{"formula": "MoN", "space_group": "P6_3/mmc", "property": "dilute substitutional solute", "of": {"solute": "O", "on_the_site_of": "N"}, "method": {"name": "r²SCAN supercell, relaxed in a fixed cell and corrected for its strain", "program": "dft", "known_error": "In pure non-magnetic metals, plain r²SCAN missed 22 measured heats of solution by 0.13 eV on average and up to 0.5, 32 changes of volume by 0.6 Å³ and up to 3.8, with transition metals' the worst, and 18 bindings with a vacancy by 0.07 eV and up to 0.2, and all three heats at saturation were 0.3 to 0.7 eV too high; no compound was checked."}, "notes": ["One atom of O took the place of one of N in a supercell of 96 atoms that repeats every 9.9 Å, and the atoms were relaxed in the fixed cell.", "No site between the atoms was calculated. Each relaxation kept its starting symmetry, so a lower form with less would have been missed. Zero-point motion and the entropy of vibrations are left out."], "caution": "The crystal's structure or ground state is in some doubt; see the notes after the results.", "values": {"replaces": "N", "heat_of_solution_from_its_element_eV": -1.69, "chemical_potential_of_the_replaced_atom_for_that_heat_from_its_element_eV": -1.09, "heat_of_solution_at_saturation_eV": 1.48, "change_of_volume_Å3_per_solute_atom": 1.1}, "structure": {"cell": {"a": 2.846, "c": 11.392}, "sites": [["Mo", "2a", 0, 0, 0], ["Mo", "2b", 0, 0, 0.25], ["N", "4f", "1/3", "2/3", 0.1302]], "relaxed_in": "r²SCAN", "starting_structure": "a calculated one from the Materials Project"}, "ground_state": {"method": "r²SCAN", "program": "dft", "energy_above_hull_meV_per_atom": 47, "magnetic_order": "none"}, "notes_on_the_results": {"notes": ["Its heat of solution on N is −1.69 eV, counted from O₂ molecules, so dissolving it gives off heat. That is for the growth of the host that favours the solute most, with a chemical potential, counted from the element at 0 K, of −1.09 eV for N, in equilibrium with elemental Mo. At saturation the heat on N is 1.48 eV, with chemical potentials, counted from the elements at 0 K, of −3.16 eV for O and −1.09 eV for N, in equilibrium with elemental Mo and solid MoO₂ from the Materials Project. The higher that is, the less dissolves there. The other elements' sites weren't calculated, and may be cheaper. The host lies 47 meV per atom above its competing phases, which set the chemical potentials. Its own atoms' are on average that much higher, and one element's may be several times that, which would shift the heats.", "Relaxing moves the nearest atoms: 6 Mo by 0.05 Å outwards on average. By the cell's stress and the host's bulk modulus, each atom of O would swell the crystal by 1.1 Å³, or 11% of a mean atom's volume. No moment was put on the solute.", "The remaining notes are on the crystal's structure and ground state.", "Another structure of this formula, a measured one (COD 1532798) in space group P6_3mc, lies 14 meV per atom below the crystal."]}, "run_times": {"this_property": ["Choice of a supercell: 2 s on 16 vCPUs (Intel Xeon).", "r²SCAN single point, 3 runs (8 atoms, 2,160 k-points): 9 to 11 s each on 4 vCPUs (AMD EPYC), summing to 30 s.", "r²SCAN single point, 2 runs (96 atoms): 92 s (3×3×3 k-mesh, spin-polarised) and 2.3 min (180 k-points) on 16 vCPUs (AMD EPYC).", "r²SCAN relaxation in a fixed cell, 2 runs (96 atoms, 3×3×3 k-mesh): 76 s (6 steps) and 1.7 min (4 steps) on 16 vCPUs (AMD EPYC).", "Together these used 1.9 vCPU-hours.", "Its runs, timed or not, include those on the perfect crystal, but not any shared ones behind its elements' energies and its competing phases."]}}